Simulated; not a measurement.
{"formula": "Ca2SnS4", "space_group": "Cmmm", "property": "effective masses", "method": {"name": "r²SCAN+rVV10 without spin–orbit coupling or phonons, as the bare bands' conductivity masses, averaged over each edge's carriers at 300 K", "program": "The DFT code and BoltzTraP2 26.3.1", "known_error": "In our tests against HSE06 with spin–orbit coupling, r²SCAN's mean masses were 8% off for the electrons of 12 semiconductors and 13% off for the holes of nine, which were mostly too light."}, "notes": ["A carrier's mass is the harmonic mean over directions.", "The distance to the next band is the least at one k-point, among the states within 0.1 eV of the edge.", "The remaining notes are on the crystal's structure and ground state.", "The gap in r²SCAN+rVV10 is typically 20 to 30% too narrow, by our tests."], "caution": "The crystal's structure or ground state is in some doubt; see the notes after the results.", "values": {"electron_mass_mₑ": 0.33, "electron_masses_by_direction_mₑ": {"along c": 0.25, "along b": 0.38, "along a": 0.43}, "electron_density_of_states_mass_mₑ": 0.35, "effective_density_of_conduction_states_at_300_K_per_cm3": 5.3e+18, "conduction_bottom_at": "Γ", "distance_to_the_next_conduction_band_eV": 1.91, "hole_mass_mₑ": 0.74, "hole_masses_by_direction_mₑ": {"along c": 0.36, "along a": 1.2, "along b": 2.3}, "hole_density_of_states_mass_mₑ": 0.93, "effective_density_of_valence_states_at_300_K_per_cm3": 2.3e+19, "valence_top_at": "Γ", "distance_to_the_next_valence_band_eV": 0.13}, "structure": {"cell": {"a": 8.091, "b": 11.235, "c": 3.836}, "sites": [["Ca", "4e", 0.25, 0.25, 0], ["Sn", "2c", 0.5, 0, 0.5], ["S", "4g", 0.2807, 0, 0], ["S", "4j", 0, 0.2699, 0.5]], "relaxed_in": "r²SCAN+rVV10", "starting_structure": "a calculated one from the Materials Project"}, "ground_state": {"method": "r²SCAN+rVV10", "program": "dft", "energy_above_hull_meV_per_atom": 31, "magnetic_order": "none"}, "notes_on_the_results": {"notes": ["The remaining notes are on the crystal's structure and ground state.", "Another structure of this formula, one from the Materials Project in space group Pbam, lies 13 meV per atom below the crystal.", "Another structure of this formula, one from the Materials Project in space group Pnma, lies 9 meV per atom below the crystal."]}, "run_times": {"this_property": ["r²SCAN+rVV10 single point with band energies, 2 runs (7 atoms, 54 k-points): 9 s (bands at 77 k-points) and 11 s (bands at 63 k-points) on 4 vCPUs (AMD EPYC).", "r²SCAN+rVV10 single point with band energies, 4 runs (7 atoms, 54 k-points): from 4 s (bands at 172 k-points) to 10 s (bands at 320 k-points) on 16 vCPUs (AMD EPYC), summing to 27 s.", "BoltzTraP2, band interpolation and Boltzmann transport (7 atoms, 5 bands, 515 irreducible k-points): 18 s on 4 vCPUs (Intel Xeon).", "Together these used 9.7 vCPU-minutes."]}}